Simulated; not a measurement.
{"film": "amorphous In–Ga–Zn oxide (In:Ga:Zn = 1:4:1)", "defect": "a proton", "series": "Protons in whole cells of amorphous In–Ga–Zn oxides, from film to film", "method": "Plane-wave PAW DFT in our DFT code, at the one k-point (¼, ¼, ¼) and at the film's own fixed lattice. r²SCAN found the structures, with the middle of a smooth cutoff at 330 eV in the searches and then at 540 eV. HSE06, DD-PBE0 and HISS are single points at those structures, at 510 eV. DD-PBE0 has 1/ε∞ = 0.294 of exact exchange, by the film's calculated ε∞, and HISS is a double range-separated hybrid. An even number of electrons was relaxed without spin, and then tested for a lower magnetic state in r²SCAN, but not in the hybrids. \"HSE06, relaxed\" has each structure converged again in HSE06. The search alone was at the k-point (½, ½, ½). A site is named by the metals about its O in the perfect film. The proton was relaxed from three starts on every O, and from more on the lower ones, with no anneal of the film. The hydride was relaxed in holes throughout the cell, and again about the lowest. A minimum or a hop wasn't kept if its atoms that move over 0.5 Å are 20 or more, and form a chain across the cell, and so join their own images. A glass can relax for good when it's disturbed. So at low or limiting minima the defect was undone and the film relaxed, and any gain of over 0.05 eV was added back there, and at each minimum that is nearer to that film than to the first. That test can miss a gain, so a low site may still owe some of its depth to one. It can also find a gain that a form hadn't taken, which puts that form too high. At −1, H was also searched throughout the cell as a hydroxyl beside two electrons that metals trap, mostly by drawing two metals together as the O between them made way. That search was at (¼, ¼, ¼), and passed over any form whose undoing left the glass itself lower. Each such form has its own correction for images. It had no hops, so how fast it arises is unknown. Hops between those minima were then tried in rounds, the likeliest to carry the flow first, by nudged elastic bands or from guessed saddles, and each saddle was converged and relaxed down both sides. It gets the lesser of their gains, and lies no lower than either. A converged elastic band also joins its own ends, at its top, and a low one that failed to was run longer, with twice the images. A band can step over a narrow saddle or a gain, or pass through a minimum or a hop that spans the cell, and so may join its ends too low. The search paired only minima whose O lie within 3.5 Å in the perfect film, and tried at most two hops between two O. But the film can shift two O together, so a last stage also allowed pairs whose O lie further apart, and any hop that was guessed to be low. It tried those that were likely to lower the way across, in up to six rounds. The long-range barrier is the top of the lowest way that was found from a site to its own periodic image, over the cell's lowest site, without the zero-point energy. The diffusivity D is that of one defect in equilibrium on the whole periodic network, as the mean of three axes. The search aims at the lowest way in any direction, so D is often that of one channel, which repeats from cell to cell. Rates are from harmonic transition-state theory with quantum modes and no thermal expansion, times Skodje and Truhlar's tunnelling factor for a parabolic barrier. A prefactor is one saddle's rate divided by exp(−barrier/kT), so it includes the zero-point energy, which the barrier leaves out. Every method's rate has r²SCAN's prefactor, in which any other mode within 15 cm⁻¹ of zero counts as 15. The modes are the whole cell's, at the search's settings. A site's share of the time includes its vibrations' free energy, and a rate from the lowest site counts only for that site's share. Only the sites and saddles that matter most were converged at 540 eV, and have their own hybrids and modes. The rest keep the search's energies, moved as those moved on average, though a hybrid can reorder them by a few tenths of an eV. A linear fit of ours, of the hybrids' energies to interatomic distances, then picked any further minima of charge +1 that a hybrid might put under the lowest, and up to three of those were converged too. One was passed over if it lay in another relaxed film, or if its own or a neighbour's undoing showed a gain in r²SCAN, or by that fit one of over half its depth in a hybrid. No value is the fit's. It also picked saddles to converge, where their assumed heights made a hybrid's way across seem too low or too high. A step's free energy is never taken as lower than that of either end. Where unconverged minima more than halved D in that way, the weightiest were converged too. A missed hop would make D too low, and a missed deeper site too high. A real film also has rarer and deeper sites than one cell, and other defects that trap, so fewer defects should move more slowly there. A formation energy has the Fermi level at the same method's conduction edge, with the atoms at rest, counts O from ½O₂ and H from ½H₂, and has Kumagai and Oba's correction for a charge's images, as the mean over the cell's converged structures at that charge. The level is the Fermi level at which the lowest forms that were found at the two charges tie, wherever they lie in the cell. It's counted from that edge, so one in the gap is negative. D at the edge is for the Fermi level at the conduction edge, if the proton freely becomes the cell's lowest hydride or, where that was searched, its lowest hydroxyl beside two trapped electrons, which are assumed not to move. It counts H's own three modes in each. A hydride can in fact hop, which may raise it by several decades where the (+1/−1) level is in the gap, while a lower form at −1 would lower it. In, Ga and Zn count as bonded to O within 2.65, 2.35 and 2.5 Å, and to H within 2.45, 2.2 and 2.25. A bond to O is broken or made if it passes that by 0.15 Å on both sides.", "film's_making": "The film is modelled by 8 cubic, periodic and stoichiometric cells of 174 atoms, with no surface and no hydrogen of their own. A learned potential cooled each from a melt, at 10 K/ps from 1,900 to 700 K, at no pressure. r²SCAN relaxed the cells to zero pressure, though a cube keeps a shear stress of about 1 GPa, and aged them: it put a vacancy (neutral, and +2) or a proton at each O, or a hydride beside each metal atom, relaxed, undid that and relaxed again, and kept any form that was over 0.04 eV lower with no O–O or metal–metal bond. A wider search can still find lower ones. A sputtered or ALD film isn't made so, and its structure may differ.", "known_errors": "In six cells of different compositions, r²SCAN's search went on with more starts at every O and about 70% more hops, but within its limits on which minima it pairs. That moved the barrier by at most 0.04 eV (3%), and D at 300 °C by at most 0.4 of a decade. An anneal by a learned potential, of 32 ps at up to 900 K, then led to a deeper site in two, by 0.12 and 0.18 eV (9 and 15% of the barrier, and about a decade in D), or in all six, by up to 0.5, if changes that span the cell count. In 14 cells the lowest site and the two weightiest saddles were converged again in a cell eight times as large, in r²SCAN at the lower cutoff and with no new search. The heights of 27 saddles moved by 0.12 eV (root mean square; 9% of the mean barrier), and by up to 0.3, while 1 didn't converge. None of those cells was of lowered density. Some of a site's depth in a hybrid may be a gain of the film's that r²SCAN lacks. The remaining tests were of single hops in such films. At the full cutoff and with opposite finite differences, 12 hops' r²SCAN prefactors moved by 0.08 of a decade (root mean square; 20%), but the harmonic approximation itself wasn't tested. At the same structures, 31 r²SCAN barriers differed in VASP by 0.05 eV (root mean square; 6%). Against the RPA at the same structures, 36 barriers of defects with H were on average 12% lower in r²SCAN, and 7 to 8% in HSE06 and DD-PBE0, while HISS's scattered by 12%. For 24 of bare vacancies, the root mean square difference was 5% in HSE06 and DD-PBE0, 10% in r²SCAN and 14% in HISS.", "lab_check": "For H⁺ in crystalline In₂O₃, HSE06's diffusivity at 450 °C was 6 times the measured one, within our bar of 30 times, but its activation energy was 44% (0.21 eV) too high, which misses our bar of 25%. In amorphous InGaZnO₄, HSE06's diffusivity (a geometric mean of eight cells) was off from four measured ones by a factor of 12 (from the logarithms' root mean square), within the bar of 30, being about 12 times too low at 100 °C and 19 times too high at 400. Its activation energy was 54% (0.44 eV) over the slope through those four, which misses the bar of 25%, and the other methods' were 46 to 68% over. The search was widened after the first comparison, in which HSE06 had a factor of 14 and 61%. The four are from one study, by way of a later paper's figure, of films rich in H whose ratio we took to be 1:1:1, and don't lie on one line: deuterium's slope up to 200 °C is 0.89 eV, and H's from 300 °C is 1.29. In crystalline ZnO, where we set no bar as measured slopes disagree, HSE06's diffusivity at 300 °C was about 85 times two measured ones, which traps may lower. Models of films' anneals and transistors' drift that were built on like calculations have missed their tests against measurements.", "cell": {"name": "cell 3", "atoms": "In12 Ga48 Zn12 O102", "side_Å": 12.95, "film's_density_g/cm³": 5.53, "defects_per_cm³": "5e+20"}, "search": "456 relaxations and 366 tried hops (6 of them in the last stage) gave 305 minima and 303 saddles that were kept. Of those, 8 sites and 13 tops were converged at 540 eV and kept, which in r²SCAN at 300 °C have 99% of the defect's time and 74% of the resistance. The main ones are given.", "lowest_sites": [{"site": "O 163 (InGa2)", "hydrogen": [{"nearest_O_Å": 0.984, "next_O_Å": 1.85, "between_those_O_Å": 2.82, "nearest_O's_metals": "Ga at 1.96 Å (4 O), Ga at 1.97 Å (5 O)", "Bader_charge_e": 0.62}], "film's_change": {"furthest_move": "Ga by 1.16 Å", "move_over_0.5_Å": "1 Ga and 2 O", "bonds_broken": "2 In–O and 1 Ga–O", "bonds_made": "2 Ga–O and 1 Zn–O"}, "over_the_lowest_eV": {"r²SCAN": 0.0, "HSE06": 0.02, "DD-PBE0": 0.06, "HISS": 0.18, "HSE06, relaxed": 0.02}, "share_of_the_defect's_time_in_r²SCAN": {"100 °C": "51%", "400 °C": "44%"}}, {"site": "O 163 (InGa2)", "hydrogen": [{"nearest_O_Å": 0.998, "next_O_Å": 1.65, "between_those_O_Å": 2.58, "nearest_O's_metals": "Ga at 1.96 Å (5 O), Ga at 1.99 Å (4 O)", "Bader_charge_e": 0.63}], "film's_change": {"furthest_move": "Ga by 1.17 Å", "move_over_0.5_Å": "1 Ga and 1 O", "bonds_broken": "1 In–O and 1 Ga–O", "bonds_made": "2 Ga–O and 1 Zn–O"}, "over_the_lowest_eV": {"r²SCAN": 0.02, "HSE06": 0.02, "DD-PBE0": 0.06, "HISS": 0.17, "HSE06, relaxed": 0.02}, "share_of_the_defect's_time_in_r²SCAN": {"100 °C": "45%", "400 °C": "44%"}}, {"site": "O 163 (InGa2)", "hydrogen": [{"nearest_O_Å": 1.001, "next_O_Å": 1.62, "between_those_O_Å": 2.56, "nearest_O's_metals": "Ga at 1.97 Å (5 O), Ga at 2.01 Å (4 O), In at 2.58 Å (6 O)", "Bader_charge_e": 0.63}], "film's_change": {"furthest_move": "O by 0.31 Å"}, "over_the_lowest_eV": {"r²SCAN": 0.06, "HSE06": 0.0, "DD-PBE0": 0.0, "HISS": 0.0, "HSE06, relaxed": 0.0}, "share_of_the_defect's_time_in_r²SCAN": {"100 °C": "0%", "400 °C": "1%"}}], "lowest_way_across_in_r²SCAN": {"steps": 26, "sites": "O 127 (InGa2), O 136 (Ga2Zn), O 126 (Ga2Zn), O 74 (InGaZn), O 150 (GaZn2), O 96 (Ga3Zn), O 86 (Ga3), O 149 (Ga3), O 108 (Ga2Zn), O 156 (Ga3), O 163 (InGa2), O 127 (InGa2)"}, "limiting_steps": [{"step": "the proton moves to another O, with its O–H bond whole at the top", "top": "a saddle", "sites": ["InGa2", "Ga2Zn"], "H_moves_Å": 2.68, "film's_change": {"furthest_move": "Zn by 0.81 Å", "move_over_0.5_Å": "1 Zn and 1 O", "bonds_broken": "1 In–O and 1 Zn–O", "bonds_made": "1 Zn–O"}, "hydrogen": [{"nearest_O_Å": 0.964, "next_O_Å": 2.31, "between_those_O_Å": 2.73, "nearest_O's_metals": "Ga at 1.88 Å (4 O), Ga at 1.92 Å (4 O)", "Bader_charge_e": 0.59}], "atoms_within_3.5_Å_of_the_moving_H_xyz": "H 0.00 0.00 0.00; O -0.75 -0.60 0.02; O 0.90 -0.24 -2.12; Zn 1.61 1.27 -1.17; O 1.18 -0.65 1.94; Ga -0.08 -2.36 0.09; Ga -2.01 0.10 1.28; O -1.71 1.88 0.94; O 0.95 2.60 0.12; O 3.11 0.49 -0.13; Ga 2.82 0.13 1.71; Ga -0.32 2.98 1.47; O 1.57 -2.91 -0.46; O -1.53 -0.45 2.94; Ga 0.07 -1.60 3.06; O -0.66 -2.90 1.78", "imaginary_wavenumber_cm⁻¹": 345, "over_the_lowest_site_eV": {"r²SCAN": 1.35, "HSE06": 1.35, "DD-PBE0": 1.37, "HISS": 1.43, "HSE06, relaxed": 1.35}, "prefactor_from_r²SCAN's_lowest_site_THz": {"100 °C": 3.4, "200 °C": 3.8, "300 °C": 4.1, "400 °C": 4.3}, "share_of_the_network's_resistance_in_r²SCAN": {"100 °C": "19%", "400 °C": "22%"}, "sets_the_barrier_in": ["HSE06", "DD-PBE0", "HISS", "HSE06, relaxed"]}, {"step": "the proton moves to another O", "top": "a saddle", "sites": ["InGaZn2", "Ga2Zn"], "H_moves_Å": 1.43, "film's_change": {"furthest_move": "Zn by 0.86 Å", "move_over_0.5_Å": "1 Zn", "bonds_broken": "1 Zn–O", "bonds_made": "1 Zn–O"}, "hydrogen": [{"nearest_O_Å": 1.111, "next_O_Å": 1.36, "between_those_O_Å": 2.41, "nearest_O's_metals": "Ga at 1.88 Å (4 O), Ga at 1.88 Å (4 O), Zn at 2.31 Å (5 O)", "Bader_charge_e": 0.62}], "atoms_within_3.5_Å_of_the_moving_H_xyz": "H 0.00 0.00 0.00; O -0.94 0.55 0.19; O 0.94 -0.59 -0.79; Zn 0.31 1.22 -1.63; Ga -2.30 -0.65 -0.33; Ga 0.49 -2.37 -0.35; O 1.89 0.09 1.87; O -1.35 -2.26 -0.66; Ga -1.63 1.85 1.37; In 2.84 0.03 -0.01; O 2.08 1.91 -0.85; O 0.56 -2.51 1.50; Ga 0.98 -1.21 2.71; O -1.41 1.60 -2.34; O -2.50 0.54 2.30", "imaginary_wavenumber_cm⁻¹": 471, "over_the_lowest_site_eV": {"r²SCAN": 1.38, "HSE06": 1.38, "DD-PBE0": 1.4, "HISS": 1.49, "HSE06, relaxed": 1.38}, "prefactor_from_r²SCAN's_lowest_site_THz": {"100 °C": 10.0, "200 °C": 5.7, "300 °C": 3.9, "400 °C": 3.0}, "share_of_the_network's_resistance_in_r²SCAN": {"100 °C": "19%", "400 °C": "12%"}}, {"step": "the proton moves to another O, with its O–H bond whole at the top", "top": "a saddle", "sites": ["InGa2", "Ga3"], "H_moves_Å": 1.69, "film's_change": {"furthest_move": "Ga by 1.33 Å", "move_over_0.5_Å": "1 Ga and 1 O", "bonds_broken": "2 Ga–O", "bonds_made": "3 Ga–O"}, "hydrogen": [{"nearest_O_Å": 0.99, "next_O_Å": 1.79, "between_those_O_Å": 2.48, "nearest_O's_metals": "Ga at 1.88 Å (5 O), Ga at 1.97 Å (4 O)", "Bader_charge_e": 0.61}], "atoms_within_3.5_Å_of_the_moving_H_xyz": "H 0.00 0.00 0.00; O -0.57 0.50 -0.64; O 1.59 -0.71 -0.43; Ga 0.87 0.95 -1.75; Ga -1.41 -0.96 -1.65; O -1.30 -0.07 2.27; Ga -2.03 -1.40 1.29; O -0.20 -2.28 -1.78; In 2.65 -0.46 1.29; O -2.81 -0.97 -0.44; Ga 1.40 -2.61 -0.82; O -0.76 -2.78 1.26; Ga -2.00 1.61 1.98; O 1.67 2.55 -1.49; O -2.77 2.08 0.34", "imaginary_wavenumber_cm⁻¹": 174, "over_the_lowest_site_eV": {"r²SCAN": 1.32, "HSE06": 1.3, "DD-PBE0": 1.32, "HISS": 1.37, "HSE06, relaxed": 1.3}, "prefactor_from_r²SCAN's_lowest_site_THz": {"100 °C": 2.0, "200 °C": 2.3, "300 °C": 2.6, "400 °C": 2.7}, "share_of_the_network's_resistance_in_r²SCAN": {"100 °C": "16%", "400 °C": "10%"}}, {"step": "the proton moves to another O, with its O–H bond whole at the top", "top": "a saddle", "sites": ["InGa2", "InGa2"], "H_moves_Å": 2.89, "film's_change": {"furthest_move": "Ga by 0.63 Å", "move_over_0.5_Å": "1 Ga and 1 O", "bonds_broken": "1 Ga–O", "bonds_made": "1 In–O"}, "hydrogen": [{"nearest_O_Å": 0.963, "next_O_Å": 2.07, "between_those_O_Å": 2.76, "nearest_O's_metals": "Ga at 1.87 Å (4 O), In at 2.09 Å (5 O)", "Bader_charge_e": 0.6}], "atoms_within_3.5_Å_of_the_moving_H_xyz": "H 0.00 0.00 0.00; O 0.69 0.48 -0.48; O -1.65 0.80 0.96; Ga -0.67 -0.23 2.19; Ga -0.12 1.13 -2.03; O 0.95 -1.28 2.08; O -1.22 -2.32 -0.15; O -1.52 -0.07 -2.17; In 2.46 1.27 0.28; Ga -1.55 -1.90 -1.92; O 1.85 -2.62 -0.33; Ga -3.35 0.54 0.24; O -0.26 1.12 3.25", "imaginary_wavenumber_cm⁻¹": 504, "over_the_lowest_site_eV": {"r²SCAN": 1.35, "HSE06": 1.36, "DD-PBE0": 1.4, "HISS": 1.55, "HSE06, relaxed": 1.37}, "prefactor_from_r²SCAN's_lowest_site_THz": {"100 °C": 14.0, "200 °C": 13.0, "300 °C": 13.0, "400 °C": 13.0}, "share_of_the_network's_resistance_in_r²SCAN": {"100 °C": "5%", "400 °C": "3%"}, "sets_the_barrier_in": ["r²SCAN"]}], "long-range_barrier_eV": {"r²SCAN": 1.35, "HSE06": 1.35, "DD-PBE0": 1.37, "HISS": 1.43, "HSE06, relaxed": 1.35}, "its_range_across_methods": {"eV": 0.08, "percent_of_their_mean": 6}, "that_barrier_plus_the_lowest_site's_formation_energy_eV": {"r²SCAN": 0.68, "HSE06": 0.94, "DD-PBE0": 1.42, "HISS": 1.36, "HSE06, relaxed": 0.96}, "level_(+1/−1)_between_the_lowest_forms,_with_H⁻_alone_at_−1,_from_the_conduction_edge_eV": {"r²SCAN": 0.47, "HSE06": 0.27, "DD-PBE0": -0.2, "HISS": -0.07, "HSE06, relaxed": 0.25}, "that_level_with_the_lower_of_H⁻_and_a_hydroxyl_beside_two_trapped_electrons_eV": {"r²SCAN": 0.4, "HSE06": 0.18, "DD-PBE0": -0.27, "HISS": -0.1, "HSE06, relaxed": 0.16}, "methods_agree_on_that_one's_sign": false, "diffusivity": {"100 °C": {"log10_of_D_in_cm²/s": {"r²SCAN": -19.6, "HSE06": -19.4, "DD-PBE0": -19.3, "HISS": -19.9, "HSE06, relaxed": -19.4}, "range_in_decades": 0.6, "log10_of_D_at_the_edge": {"r²SCAN": -19.6, "HSE06": -19.4, "HSE06, relaxed": -19.4}, "proton's_over_deuteron's_in_r²SCAN": 1.7}, "200 °C": {"log10_of_D_in_cm²/s": {"r²SCAN": -15.8, "HSE06": -15.7, "DD-PBE0": -15.6, "HISS": -15.9, "HSE06, relaxed": -15.6}, "range_in_decades": 0.3, "log10_of_D_at_the_edge": {"r²SCAN": -15.8, "HSE06": -15.7, "HSE06, relaxed": -15.6}, "proton's_over_deuteron's_in_r²SCAN": 1.5}, "300 °C": {"log10_of_D_in_cm²/s": {"r²SCAN": -13.3, "HSE06": -13.2, "DD-PBE0": -13.2, "HISS": -13.4, "HSE06, relaxed": -13.2}, "range_in_decades": 0.2, "log10_of_D_at_the_edge": {"r²SCAN": -13.3, "HSE06": -13.2, "HSE06, relaxed": -13.2}, "proton's_over_deuteron's_in_r²SCAN": 1.4}, "400 °C": {"log10_of_D_in_cm²/s": {"r²SCAN": -11.6, "HSE06": -11.5, "DD-PBE0": -11.5, "HISS": -11.6, "HSE06, relaxed": -11.5}, "range_in_decades": 0.1, "log10_of_D_at_the_edge": {"r²SCAN": -11.6, "HSE06": -11.5, "DD-PBE0": -14.6, "HISS": -13.0, "HSE06, relaxed": -11.5}, "proton's_over_deuteron's_in_r²SCAN": 1.4}}, "Arrhenius_fit_of_D": {"activation_energy_eV": {"r²SCAN": 1.33, "HSE06": 1.31, "DD-PBE0": 1.3, "HISS": 1.38, "HSE06, relaxed": 1.31}, "log10_of_D0_in_cm²/s": {"r²SCAN": -1.6, "HSE06": -1.7, "DD-PBE0": -1.7, "HISS": -1.3, "HSE06, relaxed": -1.7}}, "notes": ["The defect was undone at 54 minima of charge +1, and the film gained under 0.05 eV at each."], "run_times": ["rough r²SCAN relaxations of a search, in our DFT code, 58 runs (174 atoms): 37 to 295 s each on 4 vCPUs (AMD EPYC, Intel Xeon).", "rough r²SCAN searches for saddles, from guesses or nudged elastic bands, with their descents, in our DFT code, 241 runs (175 atoms): 146 to 3,588 s each on 4 vCPUs (AMD EPYC, Intel Xeon).", "rough r²SCAN nudged elastic bands with twice the images, and their saddles and descents, in our DFT code (175 atoms): 1,461 s on 8 vCPUs (Intel Xeon).", "rough r²SCAN searches for saddles, from guesses or nudged elastic bands, with their descents, in our DFT code, 6 runs (175 atoms): 212 to 937 s each on 8 vCPUs (AMD EPYC, Intel Xeon).", "rough r²SCAN relaxations of a search, in our DFT code, 2 runs (174 atoms): 50 to 80 s each on 8 vCPUs (AMD EPYC, Intel Xeon).", "r²SCAN relaxation and single point, in our DFT code, 10 runs (175 atoms): 228 to 597 s each on 8 vCPUs (AMD EPYC, Intel Xeon).", "single points in HSE06, DD-PBE0, HISS, with the search for lower states, in our DFT code, 15 runs (175 atoms): 655 to 2,293 s each on 16 vCPUs (AMD EPYC, Intel Xeon).", "HSE06 relaxation and single point, in our DFT code, 9 runs (175 atoms): 410 to 774 s each on 16 vCPUs (AMD EPYC, Intel Xeon).", "the whole cell's rough r²SCAN force constants, by finite differences, in our DFT code, 15 runs (175 atoms): 137 to 189 s each on one H100.", "the whole cell's rough r²SCAN force constants, by finite differences, in our DFT code, 4 runs (175 atoms): 7,224 to 16,149 s each on 4 vCPUs (AMD EPYC, Intel Xeon).", "r²SCAN saddle search and single point, in our DFT code, 11 runs (175 atoms): 187 to 766 s each on 8 vCPUs (AMD EPYC, Intel Xeon).", "HSE06 saddle search and single point, in our DFT code, 6 runs (175 atoms): 671 to 1,451 s each on 16 vCPUs (AMD EPYC, Intel Xeon).", "single points in HSE06, DD-PBE0, HISS, with the search for lower states, in our DFT code, 6 runs (175 atoms): 40 to 53 s each on one H100.", "HSE06 saddle search and single point, in our DFT code, 5 runs (175 atoms): 27 to 81 s each on one H100.", "the molecule H₂ in each method, in our DFT code (2 atoms): 68 s on one H200.", "HSE06 relaxation and single point, in our DFT code (175 atoms): 23 s on one H100."]}